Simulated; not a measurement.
{"formula": "GaAlP2", "space_group": "I-42d", "property": "point defect", "of": {"defect": "Mg on Ga's site"}, "method": {"name": "HSE06 supercell at one k-point, with the atoms held where r²SCAN left them after a search in PBEsol, and corrected for its size", "program": "VASP 6.6.1, with our DFT code for the band gap and the permittivities, and pydefect 0.10.1 for the correction", "known_error": "Only two deep acceptors' levels were checked, which were 0.06 and 0.13 eV deeper than measured."}, "notes": ["Charges from +1 to −1 were calculated, in a supercell of 48 atoms whose images lie 10.2 Å apart. There, at one mean-value k-point, away from Γ, VASP relaxed ten defect structures with PBEsol, and then, with r²SCAN, the best at each charge that the defect held. A relaxation stops, often at its first step in the second functional, once it is predicted to gain under 4 meV more in the first or 8 meV in the second, and that gain is counted. One that runs out of steps may have up to 50 meV left. The size correction (after Kumagai and Oba) uses a static permittivity of 10.4.", "Only the nearest neighbours are listed, so longer bonds may be left out.", "The remaining notes are on the crystal's structure and ground state.", "The gap in r²SCAN is typically 20 to 30% too narrow, by our tests."], "caution": "Some of these results are doubtful; see the notes after them.", "values": {"host_band_gap_eV": 2.28, "stable_charges": [0, -1], "transition_levels": [{"charges": "0/-1", "above_valence_band_eV": null, "below_conduction_band_eV": null}]}, "structure": {"cell": {"a": 5.465, "c": 10.935}, "sites": [["Ga", "4a", 0, 0, 0], ["Al", "4b", 0, 0, 0.5], ["P", "8d", 0.2496, 0.25, 0.125]], "relaxed_in": "r²SCAN", "starting_structure": "a calculated one from the Alexandria database"}, "ground_state": {"method": "r²SCAN", "program": "our DFT code", "energy_above_hull_meV_per_atom": 4, "magnetic_order": "none"}, "notes_on_the_results": {"notes": ["VASP then ran HSE06 on two of the defect's structures and on the perfect cell, with the atoms held. Those are the states that were stable in r²SCAN or might become so, and the hybrid hasn't tested any other charge. The valence-band top is the perfect cell's highest level, moved by r²SCAN's step from its k-point to the true top, and the gap of 2.3 eV is HSE06's by our DFT code.", "A carrier is widely spread in the hybrid. In so small a cell its exchange with itself and the size correction then make its level too deep, so that isn't settled. In our tests such acceptors came out 0.15 to 0.35 eV deeper than measured.", "As the Fermi level rises through the gap, the defect's charge goes from 0 to −1. (0/−1) isn't settled, and came out 0.13 eV above the valence-band top and 2.15 eV below the conduction-band bottom. No positive state was found to be stable in the gap.", "Counting from the valence-band top, the study from r²SCAN's energies, in the same gap, has (0/−1) shallow, about 0.083 eV from the valence-band top by a hydrogen-like model.", "At a charge of −1, it has 4 P at 2.46 Å, where Ga had 4 P at 2.37 Å. At a charge of 0, with one unpaired electron and 41% of the atoms' spin on two P, it has 4 P at 2.45 to 2.52 Å, where Ga had 4 P at 2.37 Å.", "At a charge of 0 a carrier has a wide orbital, which in so small a cell gains up to 0.13 eV too much by exchange with itself, so it may be bound that much less.", "Another form of this crystal is 1 meV per atom lower, so this one may be unstable to a distortion that this supercell can't hold."]}, "run_times": {"this_property": ["Our DFT code, r²SCAN single point (8 atoms, 75 k-points): 6 s on 4 vCPUs (AMD EPYC).", "Our DFT code, HSE06 single point with band energies (8 atoms, 75 k-points, bands at 3 k-points): 28 s on 16 vCPUs (AMD EPYC).", "Our DFT code, r²SCAN single point with band energies (8 atoms, 147 k-points, bands at 4 k-points): 9 s on 4 vCPUs (AMD EPYC).", "Our DFT code, r²SCAN DFPT Γ-point phonons, permittivity and Born charges with their ground state (8 atoms, 5×5×5 k-mesh, further k-points of its own for the field's response): 27 s on 16 vCPUs (AMD EPYC).", "pydefect, finite-size charge corrections, 10 runs: 2 to 3 s each on 4 vCPUs (AMD EPYC), summing to 21 s.", "Its runs, timed or not, include those on the perfect crystal, and the semilocal search for the defect's structures."]}}